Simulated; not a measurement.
{"formula": "Bi2V3(PO4)6", "space_group": "P1", "property": "band gap and magnetic moments under pressure", "method": {"name": "r²SCAN+U (U = 1 eV on V), from cells of slightly less and more volume with the shape and atoms relaxed, at 0 K", "program": "dft", "known_error": "In our tests of r²SCAN on nine mostly stiff crystals without moments, the gap's dE/d ln V was on average 1.0 eV from the measured one and its dE/dP 7 meV per GPa, though a soft crystal's error per GPa can be many times that, and those tests say nothing of a magnet's slopes."}, "notes": ["The slopes leave out spin–orbit coupling, which can change them.", "The remaining notes are on the crystal's structure and ground state.", "In our tests on oxides, the gap in r²SCAN with a U missed measured ones by 0.5 eV on average, and was about as often too wide as too narrow.", "r²SCAN+U can choose the wrong magnetic order, or give one to a crystal that really has none.", "With a U, an order of the d orbitals can distort a crystal far more than it really does."], "caution": "The crystal's structure or ground state is in some doubt; see the notes after the results.", "structure": {"cell": {"a": 8.376, "b": 8.407, "c": 8.899, "alpha": 62.23, "beta": 62.16, "gamma": 60.17}, "sites": [["Bi", "1a", 0, 0, 0], ["Bi", "1a", 0.4805, 0.4729, 0.5691], ["V", "1a", 0.1564, 0.1446, 0.5477], ["V", "1a", 0.6448, 0.6329, 0.083], ["V", "1a", 0.842, 0.836, 0.4798], ["P", "1a", 0.0192, 0.4528, 0.7627], ["P", "1a", 0.2285, 0.9282, 0.2634], ["P", "1a", 0.4601, 0.7545, 0.769], ["P", "1a", 0.5787, 0.2228, 0.263], ["P", "1a", 0.7615, 0.0124, 0.7667], ["P", "1a", 0.9431, 0.5786, 0.2568], ["O", "1a", 0.022, 0.3955, 0.3912], ["O", "1a", 0.0807, 0.6579, 0.085], ["O", "1a", 0.094, 0.8073, 0.3446], ["O", "1a", 0.1003, 0.2488, 0.7469], ["O", "1a", 0.1845, 0.0125, 0.4028], ["O", "1a", 0.1862, 0.5078, 0.7264], ["O", "1a", 0.1911, 0.0642, 0.0879], ["O", "1a", 0.2547, 0.8933, 0.761], ["O", "1a", 0.3979, 0.1818, 0.4017], ["O", "1a", 0.4337, 0.7754, 0.2465], ["O", "1a", 0.4853, 0.7087, 0.9469], ["O", "1a", 0.5115, 0.5689, 0.7371], ["O", "1a", 0.5452, 0.4275, 0.248], ["O", "1a", 0.5777, 0.1778, 0.7273], ["O", "1a", 0.5898, 0.8678, 0.6217], ["O", "1a", 0.6499, 0.186, 0.0885], ["O", "1a", 0.716, 0.8652, 0.9472], ["O", "1a", 0.752, 0.0887, 0.3454], ["O", "1a", 0.7935, 0.5494, 0.2229], ["O", "1a", 0.8109, 0.748, 0.3424], ["O", "1a", 0.8699, 0.4629, 0.9437], ["O", "1a", 0.8754, 0.909, 0.6232], ["O", "1a", 0.9025, 0.0916, 0.7506], ["O", "1a", 0.9175, 0.5839, 0.6189]], "relaxed_in": "r²SCAN+U (U = 1 eV on V)", "starting_structure": "a calculated one from the Alexandria database"}, "values": {"gap_slope_with_pressure_meV_per_GPa": -71.5, "gap_slope_with_log_volume_eV": 4.84, "least_direct_gap_slope_with_log_volume_eV": 4.85, "log_moment_slope_with_log_volume": 0.15, "hydrostatic_bulk_modulus_GPa": 67.7}, "ground_state": {"method": "r²SCAN+U", "program": "dft", "energy_above_hull_meV_per_atom": 68, "band_gap_eV": 0.85, "band_gap_with_spin_orbit_eV": 0.84, "magnetic_order": "ferromagnetic", "kind_of_order_is_decided_in_this_method": false}, "notes_on_the_results": {"notes": ["With 2% less and more volume (steps of 0.02 in ln V), and the shape and atoms relaxed, in the same magnetic order, the pressure changes by +1.37 and −1.34 GPa, which is a bulk modulus of 67.7 GPa. Each 1% of volume changes a by 0.41%, b by 0.39% and c by 0.23%, and the angles too.", "The r²SCAN+U gap changes by −100 meV when squeezed and by +93 meV when stretched, so dE/d ln V is 4.84 eV and dE/dP is −71.5 meV per GPa.", "The gap stays direct, so the least direct gap has nearly the same slope.", "The integral of the spin density's size, which is 0.10 μB per atom, changes by −0.22% when squeezed and by +0.39% when stretched, so d ln m/d ln V is 0.15. The net moment doesn't change.", "The remaining notes are on the crystal's structure and ground state.", "The crystal's relaxation began in space group R3 with 35 atoms in the primitive cell, and didn't keep that symmetry.", "The magnetic order is undecided, since the lowest states are too close to rank with confidence.", "The gap depends on the order: in r²SCAN+U and on the same k-points, another state, with opposed spins and no net moment, has a gap that is 0.06 eV wider."]}, "run_times": {"this_property": ["r²SCAN+U relaxation in a fixed cell, 11 runs (35 atoms, 108 k-points, spin-polarised): from 2.2 min (1 step) to 14 min (8 steps) on 16 vCPUs, summing to 92 min.", "r²SCAN+U single point with band energies, 3 runs (35 atoms, 108 k-points, spin-polarised): from 2.3 min (bands at 52 k-points) to 4.2 min (bands at 51 k-points) on 16 vCPUs, summing to 9.9 min.", "Together these used 27 vCPU-hours."]}}